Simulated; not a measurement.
{"formula": "Sc2Mg6Zr", "space_group": "P6/mmm", "property": "orbital make-up of the electronic states", "method": {"name": "r²SCAN, with Löwdin's projections of the states", "program": "our DFT code", "known_error": "In our tests on 61 crystals, our DFT code and VASP agreed within 0.05 eV on a centre and 1 point on a share nine times in ten, but another choice of orbitals often changes a share by 10 to 60% of itself, and typically moves a centre by 0.1 eV, or by 0.3 for an early metal's d and 0.7 for a metal's p."}, "notes": ["Our DFT code projects the states on free atoms' orbitals, made orthogonal by Löwdin's method, and our own script averages over energy, so counts and shares are approximate.", "A shell's centre is the mean energy of the middle 80% of its filled states, over all its element's atoms, and its marks are the means around their 10% and 90% points. Its count includes its share of the bonds, so a formally empty shell has one too.", "Energies are from the Fermi level, and states are counted down to −17 eV. A shell may have gaps between its marks, so its centre is a mean and needn't be a level. Weight in a distant band can pull a mark far out, and the centre too.", "Densities of states are of both spins, and are converged to about 5%, except beside narrow peaks and in dips. Those at the Fermi level are averaged over about 0.1 eV, so beside a steep edge they take in its tail.", "The d shell of Sc is wide enough to take in part of the neighbours' states, so its weight in the filled states and at the Fermi level can be too high."], "caution": "Some of these results are doubtful; see the notes after them.", "structure": {"cell": {"a": 8.715, "c": 3.138}, "sites": [["Sc", "2c", "1/3", "2/3", 0], ["Mg", "6k", 0.3323, 0, 0.5], ["Zr", "1a", 0, 0, 0]], "relaxed_in": "r²SCAN", "starting_structure": "a calculated one from the Alexandria database"}, "values": {"filled_shells": {"Sc 3d": {"electrons_per_atom": 2.1, "centre_eV": -0.97, "lower_mark_eV": -2.8, "upper_mark_eV": -0.1}, "Zr 4d": {"electrons_per_atom": 3.6, "centre_eV": -1.2, "lower_mark_eV": -2.9, "upper_mark_eV": -0.2}}, "states_at_the_fermi_level_per_eV_per_atom": 0.9, "mean_states_per_eV_per_atom_in_ranges_from_the_fermi_level": {"−1.5 to 0 eV": 0.73, "−0.3 to 0 eV": 0.86, "0 to 0.3 eV": 1.03, "0 to 1.5 eV": 0.93}, "shares_at_the_fermi_level_percent": {"Sc 3d": 38, "Zr 4d": 22, "the rest": 40}, "states_at_the_fermi_level_per_eV_per_atom_of_its_element": {"Sc 3d": 1.53, "Zr 4d": 1.77}}, "ground_state": {"method": "r²SCAN", "program": "our DFT code", "energy_above_hull_meV_per_atom": 62, "magnetic_order": "none"}, "notes_on_the_results": {"notes": ["Within 1.5 eV of the Fermi level the density of states, per eV and atom and averaged over about 0.1 eV, is highest (1.40) at +1.25 eV. It stays above half of that from +0.78 to +1.48 eV. Within 1.5 eV of the Fermi level it is lowest (0.50) at +0.65 eV.", "The rest of the states lies in shells that aren't named, such as most elements' outer s, or in no orbital, as between the atoms. At the Fermi level it is so large that the named shells are a poor description. Most metals' empty p shells aren't projected on, so their neighbours' counts and shares take in part of that weight."]}, "run_times": {"this_property": ["Our DFT code, r²SCAN single point with density of states (9 atoms, 275 k-points, 1,701-point k-mesh for the density of states): 11 s on 16 vCPUs (AMD EPYC)."]}}